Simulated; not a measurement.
{"formula": "Rb4PbGe3Br12", "space_group": "Im-3m", "property": "Bader charges", "method": {"name": "r²SCAN+rVV10, with Bader's analysis of the density", "program": "our DFT code", "known_error": "In our tests on over 100 crystals, our DFT code's and VASP's mean charges of an element differed by 0.01 e in the median, and by about 0.3 e at most, in perchlorates, where our DFT code's match a calculation with all the electrons."}, "notes": ["A Bader charge is not an oxidation state: in a salt it's usually smaller, and in an alloy it also counts how the atoms share the space.", "Our own script averages the atoms' charges, and gives any maximum of the density on a bond between two like atoms of a non-metal or metalloid to those atoms.", "The values leave out spin–orbit coupling.", "The remaining notes are on the crystal's structure and ground state.", "The ground state's two gaps alone don't show whether spin–orbit coupling has inverted the bands.", "Without spin–orbit coupling, the gap in r²SCAN+rVV10 of a compound of Pb, Bi or Po can be far wider than the real one, as it is in PbTe and Bi₂Te₃.", "With spin–orbit coupling a gap in r²SCAN+rVV10 is usually too narrow, unless the bands are inverted, so it needn't be nearer the real one than the gap without."], "values": {"mean_charges_e": {"Rb": 0.89, "Pb": 1.14, "Ge": 1.01, "Br": -0.64}, "mean_basin_volumes_Å3": {"Rb": 32.9, "Pb": 22.7, "Ge": 16.7, "Br": 40.2}}, "structure": {"cell": {"a": 11.125}, "sites": [["Rb", "8c", 0.25, 0.25, 0.25], ["Pb", "2a", 0, 0, 0], ["Ge", "6b", 0, 0.5, 0.5], ["Br", "12d", 0.25, 0, 0.5], ["Br", "12e", 0.2594, 0, 0]], "relaxed_in": "r²SCAN+rVV10", "starting_structure": "a calculated one from the Alexandria database"}, "ground_state": {"method": "r²SCAN+rVV10", "program": "our DFT code", "energy_above_hull_meV_per_atom": 51, "magnetic_order": "none"}, "run_times": {"this_property": ["Our DFT code, r²SCAN+rVV10 single point with Bader charges (20 atoms, 4×4×4 k-mesh): 49 s on 4 vCPUs (Intel Xeon)."]}}